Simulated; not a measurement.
{"formula": "MgZn5Al", "space_group": "Pnma", "property": "plasma frequency and Fermi velocity", "method": {"name": "r²SCAN", "program": "The DFT code and BoltzTraP2 26.3.1", "known_error": "In our tests on 28 metals, its plasma frequencies missed the measured ones by 13% in the median and were mostly too high, most of all in the magnets Fe and FeSn, at 1.7 and 2.6 times the measured."}, "notes": ["BoltzTraP2 interpolated the bands from 3971 irreducible k-points. The sums over the Fermi surface are at 300 K, without spin–orbit coupling. The plasma frequency is Drude's, unscreened. All electrons are taken to have one mean free path λ, which isn't calculated. Correlations that make electrons heavier are left out."], "values": {"plasma_frequency_eV": 4.98, "rms_fermi_velocity_1e5_m_per_s": 7.99, "resistivity_times_mean_free_path_1e-16_ohm_m2": 17.0, "lowest_plasma_frequency_eV": 4.49, "highest_plasma_frequency_eV": 5.34, "resistivity_times_mean_free_path_along_best_axis_1e-16_ohm_m2": 15.3, "resistivity_times_mean_free_path_along_worst_axis_1e-16_ohm_m2": 20.0}, "structure": {"cell": {"a": 8.198, "b": 5.123, "c": 10.467}, "sites": [["Mg", "4c", 0.2419, 0.25, 0.0632], ["Zn", "4c", 0.0981, 0.25, 0.5189], ["Zn", "4c", 0.1889, 0.25, 0.7553], ["Zn", "4c", 0.4412, 0.25, 0.5901], ["Zn", "8d", 0.0637, 0.0085, 0.309], ["Al", "4c", 0.3627, 0.25, 0.3581]], "relaxed_in": "r²SCAN", "starting_structure": "a calculated one from the Alexandria database"}, "ground_state": {"method": "r²SCAN", "program": "dft", "energy_above_hull_meV_per_atom": 46, "magnetic_order": "none"}, "notes_on_the_results": {"notes": ["The plasma frequency is 5.34 eV along a, 5.08 along b and 4.49 along c, with a root mean square of 4.98. On their own k-mesh, these sums have 0.23 states per eV and atom at the Fermi level.", "The resistivity times λ is 15.3 × 10⁻¹⁶ Ω m² along a, 16.2 along b and 20.0 along c, with a harmonic mean of 17.0."]}, "run_times": {"this_property": ["r²SCAN single point with band energies, 14 runs (28 atoms, 108 k-points): from 17 s (bands at 40 k-points) to 4.1 min (bands at 1,324 k-points) on 16 vCPUs (Intel Xeon), summing to 28 min.", "BoltzTraP2, band interpolation and Boltzmann transport, 5 runs (28 atoms): from 6 s (9 bands, 40 irreducible k-points) to 20 s (12 bands, 1,482 irreducible k-points) on 4 vCPUs (Intel Xeon), summing to 51 s.", "BoltzTraP2, band interpolation and Boltzmann transport (28 atoms, 12 bands, 3,971 irreducible k-points): 64 s on 32 vCPUs (Intel Xeon).", "Together these used 8.0 vCPU-hours."]}}